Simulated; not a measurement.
{"formula": "MgF2", "space_group": "P4_2/mnm", "property": "refractive index and optical absorption", "method": {"name": "r²SCAN by independent particles, moved to HSE06's gap, without excitons, local fields, phonons or spin–orbit coupling", "program": "dft", "known_error": "In our tests on 54 crystals with direct gaps over 1.2 eV, it missed the refractive index measured below the gap by 3% on average, while Abbe numbers were about a quarter too high, and absorption near the edge was often only half the measured."}, "notes": ["The onsets rest on HSE06's gap, which is too narrow in such halides, and leave out excitons, which lower a real edge and so take back part of that error. In our tests on five, that gap lay from 1.5 eV under the measured edge of absorption to 0.3 above it.", "The remaining notes are on the crystal's structure and ground state.", "The gap of a halide in r²SCAN is typically 25 to 35% too narrow, by our tests."], "values": {"refractive_index_at_long_wavelengths": 1.37, "electronic_permittivity": 1.89, "refractive_index_at_589_nm": 1.38, "refractive_index_at_589_nm_by_polarisation": {"across c": 1.37, "along c": 1.39}, "birefringence_at_long_wavelengths": 0.013, "birefringence_at_589_nm": 0.013, "abbe_number": 130, "onset_of_direct_absorption_at_1_per_μm_eV": 9.79, "onset_above_band_gap_eV": 0.32, "onset_of_direct_absorption_at_10_per_μm_eV": 10.28, "direct_absorption_at_589_nm_per_μm": 0, "efficiency_of_an_ideal_solar_cell_0.5_μm_thick_by_direct_absorption_percent": 0.0}, "measured": ["The measured refractive index is 1.39, for visible light polarised along c (assessed by Fleischer et al., U.S. Geological Survey Bulletin 1627, 1984).", "The measured refractive index is 1.378, for visible light polarised in the basal plane (assessed by Fleischer et al., U.S. Geological Survey Bulletin 1627, 1984).", "An index that is measured with visible or near-infrared light lies above its long-wavelength limit, and the more so the nearer the light is to the gap.", "Measured: electronic permittivity 1.91 (rutile).", "Measured: electronic permittivity 1.9 (rutile).", "Measured: refractive index 1.38 (tetragonal, anisotropic).", "Measured: refractive index 1.3731 (at 1083 nm, in the basal plane, 292.65 K).", "Measured: refractive index 1.3846 (at 1083 nm, along c, 293 K).", "Measured: refractive index 1.39 (at 633 nm).", "Measured: refractive index 1.38 (single crystal, at 500 nm, in the basal plane, 298 K).", "Measured: refractive index 1.39 (sellaite, single crystal, at 589 nm, along c).", "Measured: refractive index 1.38 (approximate).", "Measured: refractive index 1.3836 (sellaite, single crystal, at 404.66 nm, in the basal plane, 292.65 K).", "Measured: refractive index 1.3896 (at 587.56 nm, along c, 292.65 K).", "Measured: size of the birefringence 0.012 (single crystal, green light, optically positive).", "Measured: size of the birefringence 0.012 (single crystal, at 589.3 nm)."], "structure": {"cell": {"a": 4.622, "c": 3.047}, "sites": [["Mg", "2a", 0, 0, 0], ["F", "4f", 0.3029, 0.3029, 0]], "relaxed_in": "r²SCAN", "starting_structure": "a measured one from the Crystallography Open Database"}, "ground_state": {"method": "r²SCAN", "program": "dft", "energy_above_hull_meV_per_atom": 0, "magnetic_order": "none"}, "notes_on_the_results": {"notes": ["Every transition is moved up by 1.40 eV, which makes the least direct gap 9.47 eV, as in HSE06. That is also its band gap.", "The transition across r²SCAN's least direct gap, at Γ, is forbidden or nearly so: its Kane energy 2|p|²/m is under 0.01 eV. The first transition at that point whose mean Kane energy is 1 eV or more lies 0.32 eV higher.", "Direct absorption that is under 1 per μm, but can still matter in a thick piece, begins at the least direct gap of 9.47 eV.", "Some polarisation reaches 1 per μm at 9.78 eV, and at 10.17 eV all of them do, a spread of 0.39 eV. By axis, it is first reached at 9.78 eV across c and 10.17 eV along c."]}, "run_times": {"this_property": ["HSE06 single point with band energies (6 atoms, 108 k-points, bands at 2 k-points): 7 s on 16 vCPUs (Intel Xeon).", "r²SCAN single point with independent-particle optics, 2 runs (6 atoms, 250 k-points): 3 s (1 k-point for the optics, 14 empty bands) and 22 s (20 empty bands) on 4 vCPUs (Intel Xeon).", "Together these used 3.5 vCPU-minutes."]}}